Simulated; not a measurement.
{"formula": "Sr4Mg3Al", "space_group": "P4/mmm", "property": "Bader charges", "method": {"name": "r²SCAN, with Bader's analysis of the density", "program": "our DFT code", "known_error": "In our tests on over 100 crystals, our DFT code's and VASP's mean charges of an element differed by 0.01 e in the median, and by about 0.3 e at most, in perchlorates, where our DFT code's match a calculation with all the electrons."}, "notes": ["Sites are numbered by element in the order of the structure's list, and are given only where an element's atoms differ by 0.05 e or more.", "A Bader charge is not an oxidation state: in a salt it's usually smaller, and in an alloy it also counts how the atoms share the space.", "Our own script averages the atoms' charges, and gives any maximum of the density on a bond between two like atoms of a non-metal or metalloid to those atoms.", "Electrons between the atoms, as in an electride, count as an atom's unless the density has a maximum there."], "structure": {"cell": {"a": 4.086, "c": 16.888}, "sites": [["Sr", "2g", 0, 0, 0.1294], ["Sr", "2g", 0, 0, 0.3877], ["Mg", "1c", 0.5, 0.5, 0], ["Mg", "2h", 0.5, 0.5, 0.258], ["Al", "1d", 0.5, 0.5, 0.5]], "relaxed_in": "r²SCAN", "starting_structure": "a calculated one from the Alexandria database"}, "values": {"mean_charges_e": {"Sr": 1.17, "Mg": -1.04, "Al": -1.56}, "charges_of_unlike_sites_e": {"Sr1": 1.13, "Sr2": 1.2, "Mg1": -1.13, "Mg2": -0.99}, "mean_basin_volumes_Å3": {"Sr": 24.5, "Mg": 46.0, "Al": 45.9}}, "ground_state": {"method": "r²SCAN", "program": "our DFT code", "energy_above_hull_meV_per_atom": 62, "magnetic_order": "none"}, "run_times": {"this_property": ["Our DFT code, r²SCAN single point with Bader charges (8 atoms, 288 k-points): 15 s on 4 vCPUs (AMD EPYC)."]}}